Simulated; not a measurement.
{"formula": "BiMnFeCmO6", "space_group": "P2_1", "property": "orbital make-up of the electronic states", "method": {"name": "r²SCAN+U (U = 1.7 eV on Mn and 2.5 eV on Fe), with Löwdin's projections of the states", "program": "our DFT code", "known_error": "In our tests on eleven compounds of Cr to Ni, VASP's U, which acts on other orbitals than our DFT code's, gave the d states 1 to 9 points more of the valence edge, in one made the lowest empty state another band's, and moved the d states' centre up by up to 0.4 eV and the anion's p down by up to 0.6 in the five where those were compared, while another choice of orbitals often changes a share by 10 to 60% of itself."}, "notes": ["Our DFT code projects the states on free atoms' orbitals, made orthogonal by Löwdin's method, and our own script averages over energy, so counts and shares are approximate.", "A shell's centre is the mean energy of the middle 80% of its filled states, over all its element's atoms, and its marks are the means around their 10% and 90% points. Its count includes its share of the bonds, so a formally empty shell has one too.", "What a shell has below the lowest energy that is counted, as in the 2s bands of N, O and F, is left out, so its count can be short.", "Energies are from the valence-band top, and states are counted down to −12 eV, or −17 for Bi 6s. A shell may have gaps between its marks, so its centre is a mean and needn't be a level. Weight in a distant band can pull a mark far out, and the centre too.", "The U lowers the filled states of the shell that it acts on and raises the empty ones, so these figures depend on its size.", "In reality the 5f states of Cm are much changed by spin–orbit coupling and by correlation, which are left out, so their figures are only a rough guide.", "The shares of the highest filled and the lowest empty state are means over any states that are degenerate with them. Those within 0.3 eV can differ, since a flatter band nearby can outweigh that state.", "The rest of the states lies in shells that aren't named, such as most elements' outer s, or in no orbital, as between the atoms. Most metals' empty p shells aren't projected on, so their neighbours' counts and shares take in part of that weight.", "The d shell of Cm is wide enough to take in part of the neighbours' states, so its weight in the filled states can be too high.", "These states are calculated without spin–orbit coupling, which would split Bi 6p.", "The remaining notes are on the crystal's structure and ground state.", "Nearly all the compounds of Cm from which the hull is built are copies of like elements' compounds, so a missing competing phase is likelier than usual.", "In our tests on oxides, the gap in r²SCAN with a U missed measured ones by 0.5 eV on average, and was about as often too wide as too narrow.", "r²SCAN+U can choose the wrong magnetic order, or give one to a crystal that really has none."], "caution": "The crystal's structure or ground state is in some doubt; see the notes after the results.", "structure": {"cell": {"a": 5.345, "b": 5.657, "c": 7.792, "beta": 89.55}, "sites": [["Bi", "2a", 0.2395, 0, -0.0045], ["Mn", "2a", 0.2513, 0.4509, 0.2534], ["Fe", "2a", 0.2497, 0.4512, 0.7507], ["Cm", "2a", 0.2659, 0.8919, 0.4988], ["O", "2a", 0.0479, 0.7655, 0.7868], ["O", "2a", 0.0678, 0.7375, 0.2045], ["O", "2a", 0.1596, 0.4807, 0.4888], ["O", "2a", 0.3464, 0.4193, 0.0141], ["O", "2a", 0.442, 0.1717, 0.3048], ["O", "2a", 0.4571, 0.1443, 0.7049]], "relaxed_in": "r²SCAN+U (U = 1.7 eV on Mn and 2.5 eV on Fe)", "starting_structure": "a guess, made by putting other elements into another crystal's structure, with its cell estimated from like compounds, by learned potentials and a fit to DFT's volumes"}, "values": {"filled_shells": {"Bi 6s": {"electrons_per_atom": 1.8, "centre_eV": -9.4, "lower_mark_eV": -11.0, "upper_mark_eV": -1.7}, "Bi 6p": {"electrons_per_atom": 1.3, "centre_eV": -5.02, "lower_mark_eV": -6.7, "upper_mark_eV": -2.7}, "Mn 3d": {"electrons_per_atom": 4.8, "centre_eV": -5.02, "lower_mark_eV": -6.8, "upper_mark_eV": -2.3}, "Fe 3d": {"electrons_per_atom": 6.1, "centre_eV": -3.57, "lower_mark_eV": -6.2, "upper_mark_eV": -0.4}, "Cm 6d": {"electrons_per_atom": 1.2, "centre_eV": -4.36, "lower_mark_eV": -6.4, "upper_mark_eV": -2.1}, "Cm 5f": {"electrons_per_atom": 7.1, "centre_eV": -1.79, "lower_mark_eV": -3.2, "upper_mark_eV": -1.2}, "O 2p": {"electrons_per_atom": 5.0, "centre_eV": -3.91, "lower_mark_eV": -6.3, "upper_mark_eV": -1.7}}, "shares_within_0.3_eV_of_the_valence_band_top_percent": {"Fe 3d": 79, "O 2p": 14, "Cm 5f": 2, "Mn 3d": 2, "Bi 6p": 1, "Cm 6d": 1, "the rest": 1}, "shares_within_0.3_eV_of_the_conduction_band_bottom_percent": {"Mn 3d": 47, "O 2p": 35, "Bi 6p": 3, "Fe 3d": 1, "Cm 6d": 1, "Cm 5f": 1, "the rest": 11}, "shares_of_the_highest_filled_state_percent": {"Fe 3d": 76, "O 2p": 18, "Cm 5f": 2, "Mn 3d": 2, "Cm 6d": 1, "the rest": 1}, "shares_of_the_lowest_empty_state_percent": {"Mn 3d": 47, "O 2p": 31, "Bi 6p": 4, "Fe 3d": 2, "Cm 6d": 1, "Cm 5f": 1, "the rest": 14}}, "ground_state": {"method": "r²SCAN+U", "program": "our DFT code", "energy_above_hull_meV_per_atom": 69, "magnetic_order": "ferrimagnetic"}, "notes_on_the_results": {"notes": ["The remaining notes are on the crystal's structure and ground state.", "The electrons with a U may settle in several states, and this is the lowest that a search found in this cell."]}, "run_times": {"this_property": ["Our DFT code, r²SCAN+U single point with density of states (20 atoms, 120 k-points, 770-point k-mesh for the density of states, spin-polarised): 4.7 min on 16 vCPUs (Intel Xeon)."]}}